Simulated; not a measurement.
{"series": "A metal's adatom takes a ligand from the terrace and desorbs (the metal and its face: Mo on Mo(110); the element that it takes: F; the atoms of that element that it already has: 1; the atoms of that element on the cell's terrace: 4)", "what_changes": "its other ligands, which are O atoms", "about": "These values are gathered from the members' own records, and the series may have further members that aren't given here. A pair of members is compared in the methods that have both. The methods disagree on it if two put it in opposite orders, each by more than any stated margin, and it's otherwise too close to tell if one is within that margin. Signs are counted likewise. A percentage is null where the mean size is within the margin. Agreement between methods doesn't show that they're right.", "quantities": [{"quantity": "the barrier to the ligand's uptake, from the lowest earlier minimum, in eV", "methods_and_checks": ["Plane-wave PAW DFT on slabs in the DFT code, with no zero-point terms. A learned potential proposed the structures, r²SCAN+rVV10 converged them, and any other method is a single point on those. This sort of step hasn't been checked against measurements. In a related check of 14 measured bonds of H, O, Cl and I atoms to metals, r²SCAN+rVV10 overbound by a mean 12% (28% in the four with a halogen), where RPBE erred by 5%. RPBE has no dispersion term, so can put a state that dispersion binds, as it does a large adsorbed molecule, far too high. The methods' agreement is therefore also counted without it. Each member's path starts from just one arrangement. So a difference of several tenths of an eV, or as much as a barrier itself, may only reflect the side from which the ligand comes, or a missed path."], "members": [{"member": "0", "note": "Its own record lists a doubt. The barrier counts from before a move of 2.2 Å to the path's start, whose own saddle wasn't located. Its path ends 0.48 eV above the lowest adsorbed product found. ", "r²SCAN+rVV10": 0.85, "rev-vdW-DF2": 0.78, "RPBE": 0.92}, {"member": "1", "note": "Its own record lists a doubt. It counts from a form of the surface 0.19 eV below the prepared one. Its path ends 0.29 eV above the lowest adsorbed product found.", "r²SCAN+rVV10": 0.91, "rev-vdW-DF2": 0.85, "RPBE": 0.83}, {"member": "2", "note": "Its own record lists a doubt. It counts from a form of the surface 0.50 eV below the prepared one. One of its adsorbed product's ligands still sits in a hollow of the terrace. Its path ends 0.50 eV above the lowest adsorbed product found.", "r²SCAN+rVV10": 0.9, "rev-vdW-DF2": 0.78, "RPBE": 0.79}], "agreement": {"margin": 0.03, "all methods but RPBE": {"on_each_member's_sign": {"agree": 3, "disagree": 0}, "on_each_pair's_order": {"agree": 1, "disagree": 0, "too_close_to_tell": 2}}, "all methods": {"on_each_member's_sign": {"agree": 3, "disagree": 0}, "on_each_pair's_order": {"agree": 0, "disagree": 2, "too_close_to_tell": 1}}, "rev-vdW-DF2 against r²SCAN+rVV10": {"on_each_member's_sign": {"agree": 3, "disagree": 0}, "on_each_pair's_order": {"agree": 1, "disagree": 0, "too_close_to_tell": 2}, "mean_difference": -0.0833, "mean_absolute_difference_as_percent_of_the_mean_size": 9.4, "mean_absolute_difference_in_changes_between_members_as_percent_of_their_mean_size": 100.0}, "RPBE against r²SCAN+rVV10": {"on_each_member's_sign": {"agree": 3, "disagree": 0}, "on_each_pair's_order": {"agree": 0, "disagree": 2, "too_close_to_tell": 1}, "mean_difference": -0.04, "mean_absolute_difference_as_percent_of_the_mean_size": 9.8, "mean_absolute_difference_in_changes_between_members_as_percent_of_their_mean_size": 300.0}}}, {"quantity": "the reaction energy of the ligand's uptake, to the lowest adsorbed product found, in eV", "methods_and_checks": ["Plane-wave PAW DFT on slabs in the DFT code, with no zero-point terms. A learned potential proposed the structures, r²SCAN+rVV10 converged them, and any other method is a single point on those. This sort of step hasn't been checked against measurements. In a related check of 14 measured bonds of H, O, Cl and I atoms to metals, r²SCAN+rVV10 overbound by a mean 12% (28% in the four with a halogen), where RPBE erred by 5%. RPBE has no dispersion term, so can put a state that dispersion binds, as it does a large adsorbed molecule, far too high. The methods' agreement is therefore also counted without it."], "members": [{"member": "0", "note": "Its own record lists a doubt.", "r²SCAN+rVV10": -0.17, "rev-vdW-DF2": -0.23, "RPBE": -0.11}, {"member": "1", "note": "Its own record lists a doubt. It counts from a form of the surface 0.19 eV below the prepared one.", "r²SCAN+rVV10": 0.62, "rev-vdW-DF2": 0.51, "RPBE": 0.39}, {"member": "2", "note": "Its own record lists a doubt. It counts from a form of the surface 0.50 eV below the prepared one. One of its adsorbed product's ligands still sits in a hollow of the terrace.", "r²SCAN+rVV10": 0.4, "rev-vdW-DF2": 0.26, "RPBE": 0.11}], "agreement": {"margin": 0.03, "all methods but RPBE": {"on_each_member's_sign": {"agree": 3, "disagree": 0}, "on_each_pair's_order": {"agree": 3, "disagree": 0}}, "all methods": {"on_each_member's_sign": {"agree": 3, "disagree": 0}, "on_each_pair's_order": {"agree": 3, "disagree": 0}}, "rev-vdW-DF2 against r²SCAN+rVV10": {"on_each_member's_sign": {"agree": 3, "disagree": 0}, "on_each_pair's_order": {"agree": 3, "disagree": 0}, "mean_difference": -0.103, "mean_absolute_difference_as_percent_of_the_mean_size": 26.1, "mean_absolute_difference_in_changes_between_members_as_percent_of_their_mean_size": 10.1}, "RPBE against r²SCAN+rVV10": {"on_each_member's_sign": {"agree": 3, "disagree": 0}, "on_each_pair's_order": {"agree": 3, "disagree": 0}, "mean_difference": -0.153, "mean_absolute_difference_as_percent_of_the_mean_size": 48.7, "mean_absolute_difference_in_changes_between_members_as_percent_of_their_mean_size": 44.3}}}, {"quantity": "the desorption energy of the lowest adsorbed product found, in eV", "methods_and_checks": ["Plane-wave PAW DFT on slabs in the DFT code, with no zero-point terms. A learned potential proposed the structures, r²SCAN+rVV10 converged them, and any other method is a single point on those. This sort of step hasn't been checked against measurements. In a related check of 14 measured bonds of H, O, Cl and I atoms to metals, r²SCAN+rVV10 overbound by a mean 12% (28% in the four with a halogen), where RPBE erred by 5%. RPBE has no dispersion term, so can put a state that dispersion binds, as it does a large adsorbed molecule, far too high. The methods' agreement is therefore also counted without it."], "members": [{"member": "0", "note": "Its own record lists a doubt.", "r²SCAN+rVV10": 5.32, "rev-vdW-DF2": 5.58, "RPBE": 4.31}, {"member": "1", "note": "Its own record lists a doubt.", "r²SCAN+rVV10": 4.73, "rev-vdW-DF2": 4.49, "RPBE": 3.1}, {"member": "2", "note": "Its own record lists a doubt. One of its adsorbed product's ligands still sits in a hollow of the terrace.", "r²SCAN+rVV10": 4.74, "rev-vdW-DF2": 4.2, "RPBE": 2.62}], "agreement": {"margin": 0.03, "all methods but RPBE": {"on_each_member's_sign": {"agree": 3, "disagree": 0}, "on_each_pair's_order": {"agree": 2, "disagree": 0, "too_close_to_tell": 1}}, "all methods": {"on_each_member's_sign": {"agree": 3, "disagree": 0}, "on_each_pair's_order": {"agree": 2, "disagree": 0, "too_close_to_tell": 1}}, "rev-vdW-DF2 against r²SCAN+rVV10": {"on_each_member's_sign": {"agree": 3, "disagree": 0}, "on_each_pair's_order": {"agree": 2, "disagree": 0, "too_close_to_tell": 1}, "mean_difference": -0.173, "mean_absolute_difference_as_percent_of_the_mean_size": 7.0, "mean_absolute_difference_in_changes_between_members_as_percent_of_their_mean_size": 135.6}, "RPBE against r²SCAN+rVV10": {"on_each_member's_sign": {"agree": 3, "disagree": 0}, "on_each_pair's_order": {"agree": 2, "disagree": 0, "too_close_to_tell": 1}, "mean_difference": -1.59, "mean_absolute_difference_as_percent_of_the_mean_size": 32.2, "mean_absolute_difference_in_changes_between_members_as_percent_of_their_mean_size": 188.1}}}, {"quantity": "the reaction energy, to the product in the gas, in eV", "methods_and_checks": ["Plane-wave PAW DFT on slabs in the DFT code, with no zero-point terms. A learned potential proposed the structures, r²SCAN+rVV10 converged them, and any other method is a single point on those. This sort of step hasn't been checked against measurements. In a related check of 14 measured bonds of H, O, Cl and I atoms to metals, r²SCAN+rVV10 overbound by a mean 12% (28% in the four with a halogen), where RPBE erred by 5%. RPBE has no dispersion term, so can put a state that dispersion binds, as it does a large adsorbed molecule, far too high. The methods' agreement is therefore also counted without it."], "members": [{"member": "0", "note": "Its own record lists a doubt.", "r²SCAN+rVV10": 5.15, "rev-vdW-DF2": 5.35, "RPBE": 4.2}, {"member": "1", "note": "Its own record lists a doubt. It counts from a form of the surface 0.19 eV below the prepared one.", "r²SCAN+rVV10": 5.35, "rev-vdW-DF2": 5.0, "RPBE": 3.49}, {"member": "2", "note": "Its own record lists a doubt. It counts from a form of the surface 0.50 eV below the prepared one. One of its adsorbed product's ligands still sits in a hollow of the terrace.", "r²SCAN+rVV10": 5.14, "rev-vdW-DF2": 4.47, "RPBE": 2.73}], "agreement": {"margin": 0.03, "all methods but RPBE": {"on_each_member's_sign": {"agree": 3, "disagree": 0}, "on_each_pair's_order": {"agree": 1, "disagree": 1, "too_close_to_tell": 1}}, "all methods": {"on_each_member's_sign": {"agree": 3, "disagree": 0}, "on_each_pair's_order": {"agree": 1, "disagree": 1, "too_close_to_tell": 1}}, "rev-vdW-DF2 against r²SCAN+rVV10": {"on_each_member's_sign": {"agree": 3, "disagree": 0}, "on_each_pair's_order": {"agree": 1, "disagree": 1, "too_close_to_tell": 1}, "mean_difference": -0.273, "mean_absolute_difference_as_percent_of_the_mean_size": 7.8, "mean_absolute_difference_in_changes_between_members_as_percent_of_their_mean_size": 414.3}, "RPBE against r²SCAN+rVV10": {"on_each_member's_sign": {"agree": 3, "disagree": 0}, "on_each_pair's_order": {"agree": 1, "disagree": 1, "too_close_to_tell": 1}, "mean_difference": -1.74, "mean_absolute_difference_as_percent_of_the_mean_size": 33.4, "mean_absolute_difference_in_changes_between_members_as_percent_of_their_mean_size": 695.2}}}]}